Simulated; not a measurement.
{"formula": "Pb7Bi4Se13", "space_group": "C2/m", "property": "relaxed structure and ground state", "method": {"name": "BEEF-vdW", "program": "VASP 6.6.1", "in_general": "The crystal is relaxed with density functional theory in VASP, a plane-wave PAW code, using BEEF-vdW, a nonlocal van der Waals functional that was trained on molecules, solids and surfaces, with spin. DFT starts from a learned potential's guess (PET-MAD or PET-OMat) where that lies near the starting structure, and from the starting structure too where the guess goes far. A few collinear magnetic orders are tried wherever a moment survives, and the relaxation keeps the starting symmetry unless such an order lowers it. All this is at 0 K, for perfectly ordered crystals, without zero-point energy, spin–orbit coupling or a Hubbard U. VASP gives the energies, forces and stresses, and our own optimiser moves the atoms and the cell, with the stress corrected for the finite cutoff.", "caveats": ["Spin–orbit coupling, which is left out, may narrow or close this gap. In our tests on 266 insulators with bismuth, pooled over methods from PBE and r²SCAN to hybrids and G₀W₀, it took 0.45 eV off the gap in the median, and up to 1.7.", "The real crystal has Pb and Bi partly mixed. This is an ordered model of it."]}, "structure": {"cell": {"a": 14.448, "b": 4.324, "c": 24.262, "beta": 96.81}, "sites": [["Pb", "2a", 0, 0, 0], ["Pb", "4i", 0.1449, 0, 0.5423], ["Pb", "4i", 0.2566, 0, 0.2873], ["Pb", "4i", 0.4768, 0, 0.1617], ["Bi", "4i", 0.2571, 0, 0.9137], ["Bi", "4i", 0.44, 0, 0.6232], ["Se", "2d", 0, 0.5, 0.5], ["Se", "4i", 0.0749, 0, 0.6511], ["Se", "4i", 0.1221, 0, 0.1162], ["Se", "4i", 0.1516, 0, 0.8086], ["Se", "4i", 0.2088, 0, 0.4089], ["Se", "4i", 0.368, 0, 0.041], ["Se", "4i", 0.3839, 0, 0.7304]], "relaxed_in": "BEEF-vdW", "starting_structure": "a calculated one from the Materials Project", "before_relaxation": {"space_group": "C2/m", "cell": {"a": 14.303, "b": 4.3, "c": 23.938, "beta": 97.31}, "sites": [["Pb", "2a", 0, 0, 0], ["Pb", "4i", 0.1465, 0, 0.542], ["Pb", "4i", 0.2673, 0, 0.2819], ["Pb", "4i", 0.4892, 0, 0.1632], ["Bi", "4i", 0.2515, 0, 0.9133], ["Bi", "4i", 0.4385, 0, 0.6227], ["Se", "2d", 0, 0.5, 0.5], ["Se", "4i", 0.0767, 0, 0.6525], ["Se", "4i", 0.1264, 0, 0.1182], ["Se", "4i", 0.1423, 0, 0.8068], ["Se", "4i", 0.2078, 0, 0.4104], ["Se", "4i", 0.3684, 0, 0.0399], ["Se", "4i", 0.3769, 0, 0.7303]]}}, "values": {"volume_Å3_per_atom": 31.36, "density_g_per_cm3": 7.31, "formation_energy_eV_per_atom": -0.499, "band_gap_eV": 0.74, "least_direct_gap_eV": 0.74, "magnetic_order": "none"}, "notes_on_the_results": {"notes": ["Relaxed Pb₇Bi₄Se₁₃: space group C2/m, 24 atoms in the primitive cell, 31.36 Å³ per atom, 7.31 g/cm³", "Neighbours: Pb1, Pb2 and Pb4 have 6 Se at 2.94 to 3.47 Å [PbSe₆ octahedron, uneven bonds, angles 82 to 99°]. Pb3 has 7 Se at 2.96 to 3.55 Å. Bi1 and Bi2 have 6 Se at 2.81 to 3.31 Å [BiSe₆ octahedron, uneven bonds, angles 85 to 95°]. Se1 has 4 Pb at 3.10 Å and 2 Bi at 3.21 Å. Se2 has 2 Bi at 2.94 Å and 3 Pb (1 at 2.94 and 2 at 3.46 Å). Se3 has 2 Bi at 2.92 Å and 3 Pb (1 at 3.14 and 2 at 3.29 Å). Se4 has 1 Bi at 2.81 Å and 4 Pb (2 at 2.99 and 2 at 3.55 Å). Se5 has 2 Bi at 3.08 Å and 4 Pb (1 at 3.11, 2 at 3.15 and 1 at 3.47 Å). Se6 has 3 Bi (2 at 3.10 and 1 at 3.31 Å) and 3 Pb (2 at 3.12 and 1 at 3.16 Å). Se7 has 1 Bi at 2.81 Å and 3 Pb (2 at 2.96 and 1 at 3.11 Å).", "DFT ends in this structure both from the starting structure and from a learned potential's guess.", "Formation energy: −0.499 eV per atom, from fcc Pb (space group Fm-3m), rhombohedral Bi (space group R-3m) and trigonal Se (space group P3_121).", "Magnetism: no moments survive from a start with parallel spins.", "Band gap (BEEF-vdW): 0.74 eV, direct, at the zone-boundary point k = (1, 0, −0.5). The valence bands are as high at a point near k = (0.78, 0.02, −0.31), to within 0.01 eV. Spin–orbit coupling, which is left out, may narrow or close this gap. In our tests on 266 insulators with bismuth, pooled over methods from PBE and r²SCAN to hybrids and G₀W₀, it took 0.45 eV off the gap in the median, and up to 1.7. Here k is in the reciprocal axes of the conventional cell."]}, "run_times": {"this_calculation": ["The learned potential PET-MAD, first guess at the structure, which DFT may not use (24 atoms): 15 s on 4 vCPUs (AMD EPYC).", "VASP, BEEF-vdW single point, 2 runs (24 atoms, 12 k-points, spin-polarised, light settings): 3.0 to 4.5 min each on 32 vCPUs (AMD EPYC).", "The learned potential PET-OMat, finite-difference Hessian to precondition DFT's relaxation, 3 runs (24 atoms): 11 to 15 s each on 4 vCPUs (AMD EPYC), summing to 39 s.", "VASP, BEEF-vdW relaxation, 3 runs (24 atoms): from 7.3 min (12 k-points, 5 steps) to 15 min (40 k-points, 3 steps) on 32 vCPUs (AMD EPYC), summing to 36 min.", "VASP, BEEF-vdW single point with band energies (24 atoms, 40 k-points, bands at 79 k-points): 20 min on 32 vCPUs (AMD EPYC).", "Together these used 34 vCPU-hours."]}}